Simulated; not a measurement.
{"formula": "Ba2Mg3In5", "space_group": "Ibam", "property": "electric field gradients and quadrupole couplings", "method": {"name": "r²SCAN", "program": "dft", "known_error": "In our tests on 74 crystals, 83 quadrupole couplings of various elements lay typically 10% from the measured ones, and within 25% four times in five, though small ones can be far off."}, "notes": ["The gradients are for atoms at rest. Vzz is the tensor's principal value of largest size. A coupling is the size of eQVzz/h, for the isotope's tabulated quadrupole moment Q (Stone, IAEA, INDC(NDS)-0833, 2021). A site's number counts its element's sites in the structure's order.", "Spin–orbit coupling is left out, which can move the gradients at and beside In. In our tests it moved some heavy elements' by next to nothing, and Bi's in Bi₂Se₃ by over half."], "caution": "Some of these results are doubtful; see the notes after them.", "structure": {"cell": {"a": 12.427, "b": 13.809, "c": 6.919}, "sites": [["Ba", "8j", 0.2436, 0.3733, 0], ["Mg", "4a", 0, 0, 0.25], ["Mg", "8j", 0.1274, 0.626, 0], ["In", "4b", 0.5, 0, 0.25], ["In", "8g", 0, 0.2398, 0.25], ["In", "8j", 0.1417, 0.1218, 0]], "relaxed_in": "r²SCAN", "starting_structure": "a calculated one from the Alexandria database"}, "values": {"sites": {"Ba": {"Vzz_1e21_V_per_m2": 2.73, "asymmetry": 0.28, "isotope": "137Ba", "quadrupole_coupling_size_MHz": 15.6, "highest_NQR_line_MHz": 7.89}, "Mg1": {"Vzz_1e21_V_per_m2": 0.29, "asymmetry": 0.03, "isotope": "25Mg", "quadrupole_coupling_size_MHz": 1.39, "highest_NQR_line_MHz": 0.418}, "Mg2": {"Vzz_1e21_V_per_m2": -0.38, "asymmetry": 0.55, "isotope": "25Mg", "quadrupole_coupling_size_MHz": 1.8, "highest_NQR_line_MHz": 0.514}, "In1": {"Vzz_1e21_V_per_m2": -16.4, "asymmetry": 0.16, "Vzz_axis": "along a", "isotope": "115In", "quadrupole_coupling_size_MHz": 305, "highest_NQR_line_MHz": 50.8}, "In2": {"Vzz_1e21_V_per_m2": -8.66, "asymmetry": 0.56, "Vzz_axis": "at 48° to its shortest bond (to In)", "isotope": "115In", "quadrupole_coupling_size_MHz": 162, "highest_NQR_line_MHz": 26.2}, "In3": {"Vzz_1e21_V_per_m2": -4.34, "asymmetry": 0.67, "Vzz_axis": "at 22° to its shortest bond (to Mg)", "isotope": "115In", "quadrupole_coupling_size_MHz": 80.9, "highest_NQR_line_MHz": 13.0}}}, "ground_state": {"method": "r²SCAN", "program": "dft", "energy_above_hull_meV_per_atom": 35, "magnetic_order": "none"}, "notes_on_the_results": {"notes": ["At In3, a coarser mesh of k-points changes the gradient by 12%.", "By Löwdin's projections, In1's p orbital along the axis of Vzz holds 1.11 electrons, and the two across it 0.78 each on average; In2's p orbital along the axis of Vzz holds 0.84 electrons, and the two across it 0.75 each on average; In3's p orbital along the axis of Vzz holds 1.04 electrons, and the two across it 0.84 each on average. These counts move charge from anions to cations, so they compare only between sites with like neighbours, and to about 0.03 electron. In our tests such counts followed large changes of a gradient, but not always those of about 10%.", "At Ba, Mg1 and Mg2, a coarser mesh of k-points may change the gradient by up to a quarter, or by 0.04 × 10²¹ V/m² where it is small.", "The remaining notes are on the crystal's structure and ground state.", "The crystal lies 35 meV per atom above another structure of this formula, one built by analogy with a form of Sr₂Mg₃In₅, in space group P-4m2."]}, "run_times": {"this_property": ["r²SCAN single point with electric field gradients, 2 runs (20 atoms): 32 s (144 k-points) and 33 s (375 k-points) on 16 vCPUs (Intel Xeon).", "r²SCAN single point (20 atoms, 144 k-points): 34 s on 16 vCPUs (Intel Xeon).", "Together these used 26 vCPU-minutes."]}}